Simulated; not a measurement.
{"material": "amorphous As₁₁Ge₅Se₈₄", "nominal_atomic_percent": {"As": 11.0, "Ge": 5.0, "Se": 84.0}, "how_its_cells_were_made": "A learned potential (a NEP) cooled 6 melts of about 100 atoms (starting temperature 1200 K) at 0.7 K/ps, under 0.3 GPa, and another, PET-MAD, annealed them. VASP, in r²SCAN+rVV10 without spin, then relaxed each glass's atoms and volume at 0 K. The melts were cooled under a load, which was chosen to bring six trial glasses near their measured densities. So fast a quench leaves more disorder than a real glass has, and the composition may really crystallise or unmix.", "cell": "Number 5 of 6. One cell's values scatter about the glass's.", "atoms_in_the_cell": {"As": 12, "Ge": 5, "Se": 86}, "structure": {"method": "A learned potential's quench, last relaxed in r²SCAN+rVV10 by our DFT code.", "cubic_cell_side_angstrom": 14.588, "positions_angstrom": {"As": [[10.94, 13.22, 1.52], [7.52, 5.57, 1.16], [6.85, 11.24, 4.62], [7.91, 1.32, 8.53], [13.68, 10.49, 13.56], [5.4, 3.82, 7.16], [12.76, 6.45, 4.12], [4.32, 12.94, 1.52], [9.51, 2.79, 4.78], [3.71, 2.8, 4.03], [7.04, 11.38, 10.1], [2.37, 0.09, 5.33]], "Ge": [[4.36, 7.8, 9.62], [1.54, 12.57, 8.54], [12.85, 8.84, 7.04], [13.81, 5.64, 7.41], [6.2, 8.4, 6.69]], "Se": [[12.02, 11.48, 12.04], [9.35, 9.75, 11.99], [8.57, 5.08, 4.82], [11.04, 11.58, 6.2], [7.23, 6.72, 8.0], [13.97, 6.38, 2.0], [5.69, 0.02, 11.12], [7.8, 12.68, 14.31], [8.94, 14.44, 0.84], [3.02, 9.54, 10.57], [2.24, 8.53, 4.36], [11.63, 14.34, 3.63], [14.58, 7.71, 8.23], [6.72, 7.91, 10.02], [7.84, 13.52, 10.79], [1.76, 2.07, 14.05], [14.54, 5.2, 5.2], [13.36, 13.01, 10.87], [7.27, 2.22, 4.02], [9.2, 6.1, 2.82], [12.46, 2.86, 2.14], [0.19, 0.29, 6.28], [7.51, 10.39, 6.79], [6.85, 3.27, 11.84], [10.14, 2.59, 2.4], [5.93, 7.67, 4.46], [12.05, 14.46, 14.4], [2.88, 12.27, 5.43], [6.99, 10.12, 12.25], [0.12, 3.88, 8.74], [4.69, 3.98, 9.5], [13.89, 4.3, 10.91], [9.56, 9.55, 3.63], [8.45, 4.93, 11.0], [13.29, 8.77, 4.69], [10.43, 4.06, 11.7], [12.67, 11.05, 7.89], [4.24, 4.91, 3.02], [10.79, 7.89, 7.74], [12.53, 12.35, 4.47], [1.03, 10.9, 1.79], [5.7, 1.44, 7.51], [11.42, 5.77, 6.96], [13.3, 10.87, 1.4], [2.35, 9.15, 12.79], [10.49, 9.44, 1.5], [8.97, 6.68, 14.13], [3.9, 1.13, 13.57], [5.9, 7.41, 1.28], [8.28, 1.93, 13.1], [3.18, 3.71, 6.23], [9.1, 11.87, 3.92], [4.27, 4.0, 0.81], [4.07, 10.14, 14.02], [3.94, 12.52, 8.52], [0.31, 6.25, 11.71], [1.66, 8.65, 2.11], [12.51, 8.37, 13.51], [3.24, 5.66, 14.16], [0.95, 11.46, 6.51], [4.27, 12.76, 10.89], [6.44, 11.69, 1.37], [7.14, 14.53, 3.46], [8.85, 14.3, 6.97], [9.36, 10.79, 9.75], [13.27, 7.92, 11.31], [11.0, 14.13, 8.09], [1.5, 0.21, 3.09], [10.79, 1.18, 9.76], [5.03, 0.62, 0.98], [8.65, 8.93, 0.09], [5.18, 6.95, 13.7], [12.56, 4.85, 0.87], [14.3, 13.6, 14.39], [0.78, 0.26, 8.55], [4.42, 9.45, 4.09], [3.19, 5.75, 9.86], [0.59, 11.5, 10.44], [9.77, 3.55, 14.0], [0.47, 0.57, 12.8], [10.96, 3.19, 8.53], [5.99, 13.41, 5.27], [8.71, 3.49, 7.7], [3.44, 12.48, 13.92], [3.98, 8.67, 7.45], [1.44, 2.57, 3.27]]}}, "density": {"method": "The volume that VASP's r²SCAN+rVV10 gave after the learned potential's quench.", "known_error": "It was about 4% under the measured density in 32 chalcogenide glasses and films.", "g_per_cm3": 4.31}, "thermal_conductivity": {"method": "Calculated by the harmonic theory of Allen and Feldman, in r²SCAN+rVV10 without spin, by our plane-wave PAW DFT code. That relaxed the cell's atoms again at its volume, to 0.003 eV/Å, and found its force constants by perturbation theory, at 300 eV and Γ. They were interpolated to 4×4×4 wavevectors, with the long-ranged forces of the Born charges. A mode's diffusivity sums its couplings to the others by the heat flux, and we gave that sum's delta function a Gaussian's standard deviation of 0.35 meV, which is four spacings of the lower half of the modes. The modes have Bose–Einstein statistics, and the structure is frozen at every temperature. Anharmonicity, the long free paths of sound waves, any electrons' heat and a film's interfaces are left out.", "known_error": "It usually reads low, and it failed its check on changes. For about 35 chalcogenide glasses and films at room temperature, it gave a median of about 0.75 of the measured value, and 0.6 to 1.15 for eight in ten. Most bulk selenides read about 0.7, as did Ge₂Sb₂Te₅, the best-measured film, while one laboratory's films and two Te-rich glasses mostly read high. It followed the changes among bulk Ge–Ga–Se glasses, but among like tellurides it did worse than assuming none. Other temperatures are unchecked, and many such glasses soften or crystallise below 600 K.", "at_300_k_w_per_m_k": 0.134, "along_x_y_and_z_at_300_k_w_per_m_k": [0.115, 0.139, 0.148], "by_temperature_w_per_m_k": {"100 K": 0.123, "150 K": 0.129, "200 K": 0.132, "250 K": 0.133, "300 K": 0.134, "400 K": 0.135, "500 K": 0.135, "600 K": 0.135}}, "dielectric_response": {"method": "Perturbation theory in r²SCAN+rVV10 by our DFT code, on one shifted k-point, with the ions' part from the harmonic modes at Γ. One soft mode can dominate that part in a cell.", "known_error": "These weren't checked against measurements, and defect levels in a quenched cell's gap can inflate them. In 99 chalcogenide cells the electronic constant was a median 6% above that of a method in VASP, and the static one 9%. In this cell, the program warned that the k-points may be too few for this response.", "electronic_dielectric_constant": 7.84, "static_dielectric_constant": 11.4, "mean_born_charges_e": {"As": 1.73, "Ge": 2.34, "Se": -0.38}}, "run_times": ["r²SCAN+rVV10 relaxation, perturbation theory with a field and Allen–Feldman sums in our DFT code (103 atoms): 1,570 s on 16 vCPUs (AMD EPYC)."]}